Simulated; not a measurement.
{"formula": "NaRaY(BO3)2", "space_group": "R-3", "property": "spin–orbit splittings at the band edges", "method": {"name": "r²SCAN with spin–orbit coupling", "program": "dft", "known_error": "In our tests on 11 semiconductors with no atom heavier than tellurium, r²SCAN's split-off energies were typically 5% under the measured ones (in Carrier and Wei, arXiv:cond-mat/0403409), while its gaps are usually too narrow, and its spin splittings have had only one test against measurement (Sakano et al., arXiv:1205.3005)."}, "notes": ["The bands, and so the gap, were made self-consistent with spin–orbit coupling, with no atom moved.", "The crystal has an inversion, which with time reversal keeps every level twofold, so no band's spins are split.", "The remaining notes are on the crystal's structure and ground state.", "Nearly all the compounds of Ra from which the hull is built are copies of like elements' compounds, so a missing competing phase is likelier than usual.", "The gap in r²SCAN is typically 20 to 30% too narrow, by our tests."], "values": {"r²SCAN_gap_without_the_coupling_eV": 4.2, "r²SCAN_gap_with_the_coupling_eV": 4.21, "valence_top_at": "Γ", "conduction_bottom_at": "Γ", "valence_spin_splitting_meV": 0, "valence_spin_splitting_coefficient_α_eV_Å": 0, "conduction_spin_splitting_meV": 0, "conduction_spin_splitting_coefficient_α_eV_Å": 0}, "structure": {"cell": {"a": 5.388, "c": 36.973}, "sites": [["Na", "6c", 0, 0, 0.1242], ["Ra", "6c", 0, 0, 0.3984], ["Y", "3a", 0, 0, 0], ["Y", "3b", 0, 0, 0.5], ["B", "6c", 0, 0, 0.2045], ["B", "6c", 0, 0, 0.2959], ["O", "18f", 0.039, 0.5193, 0.3712], ["O", "18f", 0.0449, 0.4612, 0.8707]], "relaxed_in": "r²SCAN", "starting_structure": "a guess, made by putting other elements into another crystal's structure, with its cell estimated from like compounds, by learned potentials and a fit to DFT's volumes"}, "ground_state": {"method": "r²SCAN", "program": "dft", "energy_above_hull_meV_per_atom": 6, "magnetic_order": "none"}, "notes_on_the_results": {"notes": ["Without the coupling, neither edge is a threefold level that lies clear of the other bands, so no split-off energy is given."]}, "run_times": {"this_property": ["r²SCAN+SOC single point with band energies (22 atoms, 49 k-points, with a search for the band edges over many further k-points): 2.9 min on 16 vCPUs (Intel Xeon)."]}}